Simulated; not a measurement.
{"formula": "Sr4As2Te", "space_group": "Fd-3m", "property": "effective masses", "method": {"name": "r²SCAN+rVV10 without spin–orbit coupling or phonons, as the bare bands' conductivity masses, averaged over each edge's carriers at 300 K", "program": "The DFT code and BoltzTraP2 26.3.1", "known_error": "We have no test on bands as narrow as its holes', whose masses depend strongly on the functional, and whose real carriers often hop as small polarons, while in our tests the electrons' masses of 12 semiconductors were 8% off HSE06's."}, "notes": ["The distance to the next band is the least at one k-point, among the states within 0.1 eV of the edge.", "Spin–orbit coupling on its heavy atoms can change the masses markedly.", "The remaining notes are on the crystal's structure and ground state.", "The gap in r²SCAN+rVV10 is typically 20 to 30% too narrow, by our tests."], "caution": "Some of these results are doubtful; see the notes after them.", "structure": {"origin_choice": 2, "cell": {"a": 13.2}, "sites": [["Sr", "32e", 0.2333, 0.2333, 0.2333], ["As", "16c", 0, 0, 0], ["Te", "8b", 0.375, 0.375, 0.375]], "relaxed_in": "r²SCAN+rVV10", "starting_structure": "a calculated one from the Alexandria database"}, "values": {"electron_mass_mₑ": 0.41, "electron_density_of_states_mass_mₑ": 0.38, "effective_density_of_conduction_states_at_300_K_per_cm3": 6e+18, "conduction_bottom_at": "Γ", "distance_to_the_next_conduction_band_eV": 0.87, "hole_mass_mₑ": 3.2, "hole_density_of_states_mass_mₑ": 8.7, "effective_density_of_valence_states_at_300_K_per_cm3": 6.5e+20, "valence_top_at": "L", "distance_to_the_next_valence_band_eV": 0.0}, "ground_state": {"method": "r²SCAN+rVV10", "program": "dft", "energy_above_hull_meV_per_atom": 102, "magnetic_order": "none"}, "notes_on_the_results": {"notes": ["With spin–orbit coupling the valence top is at Γ, so the holes' masses may differ from these.", "The remaining notes are on the crystal's structure and ground state.", "The crystal's relaxation began in space group I4_1/amd with 14 atoms in the primitive cell, and ended within 0.03 Å of the higher symmetry of space group Fd-3m."]}, "run_times": {"this_property": ["r²SCAN+rVV10 single point with band energies, 5 runs (14 atoms, 16 k-points): from 9 s (bands at 18 k-points) to 75 s (bands at 320 k-points) on 16 vCPUs (AMD EPYC), summing to 3.2 min.", "r²SCAN+rVV10 single point with band energies, 2 runs (14 atoms, 16 k-points): 10 s (bands at 1 k-point) and 15 s (bands at 3 k-points) on 4 vCPUs (AMD EPYC).", "BoltzTraP2, band interpolation and Boltzmann transport (14 atoms, 8 bands, 361 irreducible k-points): 9 s on 4 vCPUs (AMD EPYC).", "Together these used 53 vCPU-minutes."]}}